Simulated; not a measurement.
{"formula": "MnMo2Se4S2", "space_group": "Cc", "property": "relaxed structure and formation energy", "method": {"name": "r²SCAN+rVV10", "program": "dft", "known_error": "On layered crystals in our tests, it missed measured formation enthalpies by 0.08 eV per atom and volumes by 1.9% on average. Its competing phases and elements may have used any of our builds. Put on one zero, their energies agreed within 0.13 meV per atom in nine of ten, but about one magnetic run in fifty ended in another state."}, "notes": ["The hull is built from a list of measured and predicted phases of these elements, in the same method. Most of those were relaxed by a learned potential and then loosely by DFT, which in a few left the potential's cell as it was.", "In our tests the cohesive energies of 22 transition metals missed by 0.4 eV per atom on average, and a compound carries its elements' errors in proportion.", "A label such as Mo1 counts that element's sites, in the structure's order.", "Our list of phases has no other structure of this formula, so none was compared.", "Its gap is called direct or indirect in the zone of the magnetic cell, which is twice as large as the crystal's primitive cell and folds its bands.", "Without a U, the gap in r²SCAN+rVV10 of a compound with moments on an open d shell can be several times too narrow.", "r²SCAN+rVV10 can choose the wrong magnetic order, or give one to a crystal that really has none."], "caution": "Some of these results are doubtful; see the notes after them.", "values": {"formation_energy_eV_per_atom": -0.714, "energy_above_hull_meV_per_atom": 96, "cohesive_energy_eV_per_atom": 4.32, "band_gap_eV": 0.32, "gap_is_direct": false, "least_direct_gap_eV": 0.56, "density_g_per_cm3": 5.88, "volume_Å3_per_atom": 19.67, "magnetic_order": "antiferromagnetic", "kind_of_order_is_decided_in_this_method": false, "net_moment_μB_per_formula_unit": 0.0, "dimensions_of_bonding": 2, "is_polar": true, "nearest_neighbours_Å": {"Mn–S": 2.34, "Mo–Se": 2.52}, "neighbours": {"Mn": "6 S (2 at 2.34, 1 at 2.35 and 3 at 2.36 Å) [MnS₆ trigonal prism]", "Mo1 and Mo2": "6 Se at 2.52 to 2.53 Å and 6 Mo at 3.29 to 3.30 Å [MoSe₆ trigonal prism]", "Se1, Se2, Se3 and Se4": "3 Mo at 2.52 to 2.53 Å", "S1 and S2": "3 Mn at 2.34 to 2.36 Å"}, "shortest_distances_of_other_pairs_Å": {"Mn–Mn": 3.26}, "lowest_mixture_of_other_formulas": [{"formula": "Mo3Se4S2", "space_group": "Cmcm", "share_of_atoms": 0.5, "formation_energy_eV_per_atom": -0.834, "structure_is_from": "our own calculations"}, {"formula": "MnSe2", "space_group": "P-3m1", "share_of_atoms": 0.333, "formation_energy_eV_per_atom": -0.685, "structure_is_by_analogy": true}, {"formula": "MoS2", "space_group": "P6_3/mmc", "share_of_atoms": 0.167, "formation_energy_eV_per_atom": -0.991, "structure_is_from": "the Materials Project"}], "energy_above_that_mixture_meV_per_atom": 96}, "structure": {"cell": {"a": 37.712, "b": 3.29, "c": 5.715, "beta": 92.87}, "sites": [["Mn", "4a", 0, 0.2396, 0], ["Mo", "4a", 0.1623, 0.2501, 0.3881], ["Mo", "4a", 0.3363, 0.2499, 0.7791], ["Se", "4a", 0.1182, 0.2499, 0.7066], ["Se", "4a", 0.2064, 0.2499, 0.7358], ["Se", "4a", 0.2922, 0.25, 0.4314], ["Se", "4a", 0.3804, 0.2501, 0.4606], ["S", "4a", 0.0366, 0.2559, 0.3462], ["S", "4a", 0.4633, 0.2438, 0.822]], "relaxed_in": "r²SCAN+rVV10", "before_relaxation": {"source": "a calculated one from the Alexandria database", "space_group": "P3m1", "cell": {"a": 3.268, "c": 21.282}, "sites": [["Mn", "1a", 0, 0, 0], ["Mo", "1a", 0, 0, 0.344], ["Mo", "1b", "1/3", "2/3", 0.6835], ["Se", "1a", 0, 0, 0.6039], ["Se", "1a", 0, 0, 0.7631], ["Se", "1b", "1/3", "2/3", 0.2644], ["Se", "1b", "1/3", "2/3", 0.4236], ["S", "1b", "1/3", "2/3", 0.0639], ["S", "1b", "1/3", "2/3", 0.9362]]}}, "notes_on_the_results": {"notes": ["DFT reaches this structure both by itself and after a learned potential has taken the relaxation's first steps. No distortion of lower symmetry was looked for, except any that an order of spins or orbitals brings, so the crystal may be unstable against one.", "The crystal's relaxation began in space group P3m1 with 9 atoms in the primitive cell, and didn't keep that symmetry.", "Through its 6 S, Mn shares edges with 6 Mn. Through its 6 Se, each Mo shares edges with 6 Mo.", "The strongest bonds, judged by their lengths, form layers, and the shortest contact between those is Se–S at 3.61 Å.", "The formation energy is relative to antiferromagnetic δ-Mn (lower in r²SCAN+rVV10 than its usual form), bcc Mo, trigonal Se and orthorhombic S₈.", "The MnSe₂ in the mixture lies 50 meV per atom below a measured form, which is in space group Pa-3 (COD 1010097).", "The magnetic order is undecided, since the states that were compared may fill their orbitals differently."]}, "run_times": {"relaxation_and_ground_state": ["The learned potential PET-OMat, first guess at the structure, which DFT may not use (9 atoms): 12 s on 4 vCPUs (AMD EPYC).", "r²SCAN+rVV10 single point, 4 runs (9 atoms, spin-polarised): from 14 s (144 k-points, light settings) to 20 s (98 k-points) on 4 vCPUs (AMD EPYC), summing to 72 s.", "r²SCAN+rVV10 single point, 22 runs (spin-polarised, light settings): from 8 s (9 atoms, 288 k-points) to 3.0 min (36 atoms, 144 k-points) on 16 vCPUs (AMD EPYC), summing to 15 min.", "r²SCAN+rVV10 relaxation, 20 runs (spin-polarised): from 10 s (9 atoms, 144 k-points, 2 steps) to 4.8 min (36 atoms, 140 k-points, 4 steps) on 16 vCPUs (AMD EPYC), summing to 25 min.", "r²SCAN+rVV10 single point with band energies, 2 runs (36 atoms, 60 k-points, spin-polarised): 2.2 min (bands at 22 k-points) and 5.1 min (bands at 107 k-points) on 16 vCPUs (AMD EPYC).", "Together these used 13 vCPU-hours."]}}